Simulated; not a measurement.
{"material": "amorphous Nb₃₅Ti₇Te₅₈ oxide", "nominal_atomic_percent": {"Nb": 11.02, "O": 68.5, "Te": 18.27, "Ti": 2.2}, "how_its_cells_were_made": "The learned potential PET-MAD-S 1.6 cooled 6 melts of about 100 atoms (starting temperature 3100 to 3800 K) at 69 to 83 K/ps, with its pressure corrected to DFT's, to 45% of their starting temperature, and then to 300 K in a few ps. VASP, in r²SCAN+rVV10 without spin, then relaxed each glass's atoms and volume at 0 K. Springs kept the hot anions from pairing. So fast a quench leaves more disorder than a real glass has, and the composition may really crystallise or unmix.", "cells": 6, "density": {"method": "The volume that VASP's r²SCAN+rVV10 gave after the learned potential's quench.", "known_error": "It was 4% from the measured density (root mean square) in 45 oxide glasses and dense films.", "g_per_cm3": 5.15}, "thermal_conductivity": {"method": "Calculated by the harmonic theory of Allen and Feldman, in r²SCAN+rVV10 without spin, by our plane-wave PAW DFT code. That relaxed each cell's atoms again at its volume, to 0.003 eV/Å, and found its force constants by perturbation theory, at 500 eV and Γ. They were interpolated to 4×4×4 wavevectors, with the long-ranged forces of the Born charges. A mode's diffusivity sums its couplings to the others by the heat flux, and we gave that sum's delta function a Gaussian's standard deviation of 0.99 to 1.1 meV, which is four spacings of the lower half of the modes. The modes have Bose–Einstein statistics, and the structure is frozen at every temperature. Anharmonicity, the long free paths of sound waves, any electrons' heat and a film's interfaces are left out.", "known_error": "It usually reads low, and it failed its check on films. For about 55 bulk oxide glasses at room temperature, it gave a median 0.8 of the measured value, and 0.65 to 1.1 for eight in ten. About a quarter of those were measured as diffusivities, which we multiplied by our own heat capacities. For 19 oxide and nitride films the median was 0.8 too, but that range was 0.5 to 1.6, and it predicted the changes between one laboratory's films no better than assuming none. In–Zn and In–Ga–Zn oxides read 0.45 to 0.75, and no oxide of Hf or Zr could be checked. Other temperatures are nearly unchecked, and the cold values can be much lower still, as Si₃N₄'s was at 100 K.", "numerical_tests": "In tests on three to fourteen oxide cells each, other k-points, a higher cutoff or HSE06 moved the value at 300 K by under 2%. Twice the atoms moved Al₂O₃'s by 2%, and SiO₂'s by −1 ± 8%. VASP's force constants, with our own sum, agreed within 3% in two cells.", "cautions": ["Some of these results are doubtful; see the notes after them."], "at_300_k_w_per_m_k": 0.628, "its_standard_error_over_the_cells": 0.02, "by_cell_at_300_k_w_per_m_k": {"1": 0.591, "2": 0.585, "3": 0.586, "4": 0.692, "5": 0.671, "6": 0.641}, "thermal_diffusivity_at_300_k_mm2_per_s": 0.292, "by_temperature_w_per_m_k": {"100 K": 0.332, "150 K": 0.446, "200 K": 0.528, "250 K": 0.586, "300 K": 0.628, "400 K": 0.681, "500 K": 0.712, "600 K": 0.731}, "notes_on_the_results": {"cautions": ["In cells 1, 3, 4 and 5, some interpolated modes away from Γ are imaginary, and are left out."]}}, "minimum_thermal_conductivity": {"method": "Cahill and Pohl's formula, for comparison, with the speeds of sound from Voigt's averages of VASP's r²SCAN+rVV10 elastic constants. For those a learned potential proposed how the ions follow a strain.", "known_error": "For about 75 oxides and nitrides, the value at 300 K was a median 1.0 times the measured one, and 0.7 to 1.6 for eight in ten. Such cells' Young's moduli average about a fifth under the measured ones, so the speeds are probably a tenth low.", "longitudinal_and_transverse_speeds_km_per_s": [3.72, 2.17], "at_300_k_w_per_m_k": 0.7, "at_high_temperature_w_per_m_k": 0.75}, "thermodynamics": {"method": "Our harmonic sums over the same r²SCAN+rVV10 modes of our DFT code, at constant volume.", "known_error": "They weren't checked against measurements. They leave out anharmonicity, expansion, the glass transition and the configurational entropy.", "heat_capacity_j_per_g_k": {"100 K": 0.187, "150 K": 0.271, "200 K": 0.334, "250 K": 0.382, "300 K": 0.416, "400 K": 0.462, "500 K": 0.488, "600 K": 0.504}, "vibrational_entropy_at_300_k_j_per_k_and_mole_of_atoms": 21.5, "zero_point_energy_mev_per_atom": 66.7}, "vibrations": {"method": "Our sums over the same harmonic r²SCAN+rVV10 modes and Allen–Feldman diffusivities of our DFT code, with the cells pooled. A participation ratio is 1 where all atoms share a mode's energy equally.", "known_error": "They weren't checked against measurements. In four cells of various glasses, VASP's wavenumbers agreed within about 5 cm⁻¹ (root mean square). So small a cell describes the lowest band poorly, and overstates a localised mode's participation ratio.", "columns": ["per cent of the modes", "their mean diffusivity in mm²/s", "per cent of the conductivity at 300 K", "their mean participation ratio at Γ", "per cent of the infrared intensity at Γ, by the Born charges of every cell"], "by_wavenumber_per_cm": {"0 to 50": [3.2, 0.627, 9.1, 0.24, 0.4], "50 to 100": [9.0, 0.383, 15.4, 0.27, 1.5], "100 to 150": [8.8, 0.311, 12.0, 0.35, 3.1], "150 to 200": [9.4, 0.294, 11.7, 0.43, 4.7], "200 to 250": [9.3, 0.29, 11.0, 0.43, 6.9], "250 to 300": [8.7, 0.295, 10.0, 0.4, 8.0], "300 to 350": [7.3, 0.274, 7.4, 0.38, 7.6], "350 to 400": [6.4, 0.236, 5.2, 0.33, 7.1], "400 to 450": [6.4, 0.198, 4.1, 0.27, 6.8], "450 to 500": [5.1, 0.181, 2.7, 0.21, 6.5], "500 to 550": [3.6, 0.172, 1.7, 0.17, 7.7], "550 to 600": [3.8, 0.219, 2.0, 0.18, 10.6], "600 to 650": [4.3, 0.23, 2.2, 0.21, 10.8], "650 to 700": [3.6, 0.218, 1.6, 0.19, 7.8], "700 to 750": [2.9, 0.281, 1.5, 0.21, 4.0], "750 to 800": [2.9, 0.28, 1.3, 0.17, 3.0], "800 to 850": [2.4, 0.241, 0.8, 0.16, 1.8], "850 to 900": [1.8, 0.118, 0.3, 0.1, 1.2], "900 to 950": [0.8, 0.047, 0.0, 0.05, 0.6], "950 to 1000": [0.2, 0.031, 0.0, 0.05, 0.1]}}, "dielectric_response": {"method": "Perturbation theory in r²SCAN+rVV10 by our DFT code, on a shifted 2×2×2 mesh, with the ions' part from the harmonic modes at Γ. One soft mode can dominate that part in a cell, so these are medians over every cell.", "known_error": "These weren't themselves checked against measurements. In 356 oxide cells both constants were a median 2% above those of a method in VASP, whose static constant erred by about 25% against measured oxides. That one was 1.6 to 1.8 times too high for five of nine films with much La or Zr, and only 0.4 to 0.6 of the four highest measured constants, those of Nb₂O₅, SrTa₂O₆, LaLuO₃ and a bismuth borate.", "electronic_dielectric_constant": 4.77, "static_dielectric_constant": 24.6, "mean_born_charges_e": {"Nb": 6.36, "O": -2.36, "Te": 4.42, "Ti": 5.52}}, "run_times": ["r²SCAN+rVV10 relaxation, perturbation theory with a field and Allen–Feldman sums in our DFT code, 6 runs (98 to 102 atoms): 617 to 742 s each on 16 vCPUs (AMD EPYC, Intel Xeon)."]}